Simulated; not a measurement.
{"series": "dissociative adsorption, as the face changes (reaction: Si₃H₈(g) → Si₃H₇* + H*; crystal: Ge; cover of the other sites: H)", "what_changes": "the face", "about": "These values are gathered from the members' own records, and the series may have further members that aren't given here. A pair of members is compared in the methods that have both. The methods disagree on it if two put it in opposite orders, each by more than any stated margin, and it's otherwise too close to tell if one is within that margin. Signs are counted likewise. A percentage is null where the mean size is within the margin. Agreement between methods doesn't show that they're right.", "quantities": [{"quantity": "the barrier from the lowest earlier minimum on the surface to the saddle, in eV", "methods_and_checks": ["Plane-wave PAW DFT on slabs in the DFT code, with no zero-point terms. A learned potential proposed the structures, r²SCAN+rVV10 converged them, and any other method is a single point on those. This sort of step missed our check against measurements. Against 3 measured activation energies of hydrides' and HCl's sticking on Si(001) and Ge(001), with zero-point terms added and the lowest of our mechanisms for each, r²SCAN+rVV10 was off by 0.33 eV on average (98% of their mean size), and too low in each. On the same structures the error was 0.26 eV (77%) in HSE06-D3(BJ), 0.21 eV (62%) in rev-vdW-DF2, 0.19 eV (57%) in RPBE. An apparent activation energy of sticking is only a rough measure of the saddle's energy from the gas. RPBE has no dispersion term, so can put a state that dispersion binds, as it does a large adsorbed molecule, far too high. The methods' agreement is therefore also counted without it. A value “on a cluster” is a hybrid's on the slab, corrected to the named method on a cluster that is cut from it, and so isn't independent of that hybrid's."], "members": [{"member": "(001)-2×1, at the two atoms of one dimer (bare Ge and bare Ge)", "r²SCAN+rVV10": 0.39, "HSE06-D3(BJ)": 0.48, "rev-vdW-DF2": 0.55, "RPBE": 0.41, "ωB97M-V on a cluster": 0.62}, {"member": "(110), at two bonded surface atoms (bare Ge and bare Ge)", "note": "Its own record lists a doubt.", "r²SCAN+rVV10": 0.82, "HSE06-D3(BJ)": 0.89, "rev-vdW-DF2": 0.94, "RPBE": 0.88, "ωB97M-V on a cluster": 1.04}], "agreement": {"margin": 0.03, "all methods but RPBE and ωB97M-V on a cluster": {"on_each_member's_sign": {"agree": 2, "disagree": 0}, "on_each_pair's_order": {"agree": 1, "disagree": 0}}, "all methods": {"on_each_member's_sign": {"agree": 2, "disagree": 0}, "on_each_pair's_order": {"agree": 1, "disagree": 0}}, "HSE06-D3(BJ) against r²SCAN+rVV10": {"on_each_member's_sign": {"agree": 2, "disagree": 0}, "on_each_pair's_order": {"agree": 1, "disagree": 0}, "mean_difference": 0.08, "mean_absolute_difference_as_percent_of_the_mean_size": 13.2, "mean_absolute_difference_in_changes_between_members_as_percent_of_their_mean_size": 4.7}, "rev-vdW-DF2 against r²SCAN+rVV10": {"on_each_member's_sign": {"agree": 2, "disagree": 0}, "on_each_pair's_order": {"agree": 1, "disagree": 0}, "mean_difference": 0.14, "mean_absolute_difference_as_percent_of_the_mean_size": 23.1, "mean_absolute_difference_in_changes_between_members_as_percent_of_their_mean_size": 9.3}, "RPBE against r²SCAN+rVV10": {"on_each_member's_sign": {"agree": 2, "disagree": 0}, "on_each_pair's_order": {"agree": 1, "disagree": 0}, "mean_difference": 0.04, "mean_absolute_difference_as_percent_of_the_mean_size": 6.6, "mean_absolute_difference_in_changes_between_members_as_percent_of_their_mean_size": 9.3}, "ωB97M-V on a cluster against r²SCAN+rVV10": {"on_each_member's_sign": {"agree": 2, "disagree": 0}, "on_each_pair's_order": {"agree": 1, "disagree": 0}, "mean_difference": 0.225, "mean_absolute_difference_as_percent_of_the_mean_size": 37.2, "mean_absolute_difference_in_changes_between_members_as_percent_of_their_mean_size": 2.3}}}, {"quantity": "the largest rise on the whole way from the reactants to the products, any desorption included, in eV", "methods_and_checks": ["Plane-wave PAW DFT on slabs in the DFT code, with no zero-point terms. A learned potential proposed the structures, r²SCAN+rVV10 converged them, and any other method is a single point on those. This sort of step missed our check against measurements. Against 3 measured activation energies of hydrides' and HCl's sticking on Si(001) and Ge(001), with zero-point terms added and the lowest of our mechanisms for each, r²SCAN+rVV10 was off by 0.33 eV on average (98% of their mean size), and too low in each. On the same structures the error was 0.26 eV (77%) in HSE06-D3(BJ), 0.21 eV (62%) in rev-vdW-DF2, 0.19 eV (57%) in RPBE. An apparent activation energy of sticking is only a rough measure of the saddle's energy from the gas. RPBE has no dispersion term, so can put a state that dispersion binds, as it does a large adsorbed molecule, far too high. The methods' agreement is therefore also counted without it. A value “on a cluster” is a hybrid's on the slab, corrected to the named method on a cluster that is cut from it, and so isn't independent of that hybrid's."], "members": [{"member": "(001)-2×1, at the two atoms of one dimer (bare Ge and bare Ge)", "r²SCAN+rVV10": 0.39, "HSE06-D3(BJ)": 0.48, "rev-vdW-DF2": 0.55, "RPBE": 0.81, "ωB97M-V on a cluster": 0.62}, {"member": "(110), at two bonded surface atoms (bare Ge and bare Ge)", "note": "Its own record lists a doubt.", "r²SCAN+rVV10": 0.82, "HSE06-D3(BJ)": 0.89, "rev-vdW-DF2": 0.94, "RPBE": 1.21, "ωB97M-V on a cluster": 1.04}], "agreement": {"margin": 0.03, "all methods but RPBE and ωB97M-V on a cluster": {"on_each_member's_sign": {"agree": 2, "disagree": 0}, "on_each_pair's_order": {"agree": 1, "disagree": 0}}, "all methods": {"on_each_member's_sign": {"agree": 2, "disagree": 0}, "on_each_pair's_order": {"agree": 1, "disagree": 0}}, "HSE06-D3(BJ) against r²SCAN+rVV10": {"on_each_member's_sign": {"agree": 2, "disagree": 0}, "on_each_pair's_order": {"agree": 1, "disagree": 0}, "mean_difference": 0.08, "mean_absolute_difference_as_percent_of_the_mean_size": 13.2, "mean_absolute_difference_in_changes_between_members_as_percent_of_their_mean_size": 4.7}, "rev-vdW-DF2 against r²SCAN+rVV10": {"on_each_member's_sign": {"agree": 2, "disagree": 0}, "on_each_pair's_order": {"agree": 1, "disagree": 0}, "mean_difference": 0.14, "mean_absolute_difference_as_percent_of_the_mean_size": 23.1, "mean_absolute_difference_in_changes_between_members_as_percent_of_their_mean_size": 9.3}, "RPBE against r²SCAN+rVV10": {"on_each_member's_sign": {"agree": 2, "disagree": 0}, "on_each_pair's_order": {"agree": 1, "disagree": 0}, "mean_difference": 0.405, "mean_absolute_difference_as_percent_of_the_mean_size": 66.9, "mean_absolute_difference_in_changes_between_members_as_percent_of_their_mean_size": 7.0}, "ωB97M-V on a cluster against r²SCAN+rVV10": {"on_each_member's_sign": {"agree": 2, "disagree": 0}, "on_each_pair's_order": {"agree": 1, "disagree": 0}, "mean_difference": 0.225, "mean_absolute_difference_as_percent_of_the_mean_size": 37.2, "mean_absolute_difference_in_changes_between_members_as_percent_of_their_mean_size": 2.3}}}, {"quantity": "the adsorption energy, in eV", "methods_and_checks": ["Plane-wave PAW DFT on slabs in the DFT code, with no zero-point terms. A learned potential proposed the structures, r²SCAN+rVV10 converged them, and any other method is a single point on those. This sort of step missed our check against measurements. Against 3 measured activation energies of hydrides' and HCl's sticking on Si(001) and Ge(001), with zero-point terms added and the lowest of our mechanisms for each, r²SCAN+rVV10 was off by 0.33 eV on average (98% of their mean size), and too low in each. On the same structures the error was 0.26 eV (77%) in HSE06-D3(BJ), 0.21 eV (62%) in rev-vdW-DF2, 0.19 eV (57%) in RPBE. An apparent activation energy of sticking is only a rough measure of the saddle's energy from the gas. RPBE has no dispersion term, so can put a state that dispersion binds, as it does a large adsorbed molecule, far too high. The methods' agreement is therefore also counted without it. A value “on a cluster” is a hybrid's on the slab, corrected to the named method on a cluster that is cut from it, and so isn't independent of that hybrid's."], "members": [{"member": "(001)-2×1, at the two atoms of one dimer (bare Ge and bare Ge)", "r²SCAN+rVV10": -0.59, "HSE06-D3(BJ)": -0.85, "rev-vdW-DF2": -0.56, "RPBE": 0.4, "ωB97M-V on a cluster": -0.77}, {"member": "(110), at two bonded surface atoms (bare Ge and bare Ge)", "note": "Its own record lists a doubt.", "r²SCAN+rVV10": -0.51, "HSE06-D3(BJ)": -0.75, "rev-vdW-DF2": -0.47, "RPBE": 0.33, "ωB97M-V on a cluster": -0.66}], "agreement": {"margin": 0.03, "all methods but RPBE and ωB97M-V on a cluster": {"on_each_member's_sign": {"agree": 2, "disagree": 0}, "on_each_pair's_order": {"agree": 1, "disagree": 0}}, "all methods": {"on_each_member's_sign": {"agree": 0, "disagree": 2}, "on_each_pair's_order": {"agree": 0, "disagree": 1}}, "HSE06-D3(BJ) against r²SCAN+rVV10": {"on_each_member's_sign": {"agree": 2, "disagree": 0}, "on_each_pair's_order": {"agree": 1, "disagree": 0}, "mean_difference": -0.25, "mean_absolute_difference_as_percent_of_the_mean_size": 45.5, "mean_absolute_difference_in_changes_between_members_as_percent_of_their_mean_size": 25.0}, "rev-vdW-DF2 against r²SCAN+rVV10": {"on_each_member's_sign": {"agree": 2, "disagree": 0}, "on_each_pair's_order": {"agree": 1, "disagree": 0}, "mean_difference": 0.035, "mean_absolute_difference_as_percent_of_the_mean_size": 6.4, "mean_absolute_difference_in_changes_between_members_as_percent_of_their_mean_size": 12.5}, "RPBE against r²SCAN+rVV10": {"on_each_member's_sign": {"agree": 0, "disagree": 2}, "on_each_pair's_order": {"agree": 0, "disagree": 1}, "mean_difference": 0.915, "mean_absolute_difference_as_percent_of_the_mean_size": 166.4, "mean_absolute_difference_in_changes_between_members_as_percent_of_their_mean_size": 187.5}, "ωB97M-V on a cluster against r²SCAN+rVV10": {"on_each_member's_sign": {"agree": 2, "disagree": 0}, "on_each_pair's_order": {"agree": 1, "disagree": 0}, "mean_difference": -0.165, "mean_absolute_difference_as_percent_of_the_mean_size": 30.0, "mean_absolute_difference_in_changes_between_members_as_percent_of_their_mean_size": 37.5}}}, {"quantity": "the reaction energy, in eV", "methods_and_checks": ["Plane-wave PAW DFT on slabs in the DFT code, with no zero-point terms. A learned potential proposed the structures, r²SCAN+rVV10 converged them, and any other method is a single point on those. This sort of step missed our check against measurements. Against 3 measured activation energies of hydrides' and HCl's sticking on Si(001) and Ge(001), with zero-point terms added and the lowest of our mechanisms for each, r²SCAN+rVV10 was off by 0.33 eV on average (98% of their mean size), and too low in each. On the same structures the error was 0.26 eV (77%) in HSE06-D3(BJ), 0.21 eV (62%) in rev-vdW-DF2, 0.19 eV (57%) in RPBE. An apparent activation energy of sticking is only a rough measure of the saddle's energy from the gas. RPBE has no dispersion term, so can put a state that dispersion binds, as it does a large adsorbed molecule, far too high. The methods' agreement is therefore also counted without it. A value “on a cluster” is a hybrid's on the slab, corrected to the named method on a cluster that is cut from it, and so isn't independent of that hybrid's."], "members": [{"member": "(001)-2×1, at the two atoms of one dimer (bare Ge and bare Ge)", "r²SCAN+rVV10": -1.98, "HSE06-D3(BJ)": -2.2, "rev-vdW-DF2": -1.57, "RPBE": -0.76, "ωB97M-V on a cluster": -2.15}, {"member": "(110), at two bonded surface atoms (bare Ge and bare Ge)", "note": "Its own record lists a doubt.", "r²SCAN+rVV10": -1.81, "HSE06-D3(BJ)": -2.05, "rev-vdW-DF2": -1.41, "RPBE": -0.69, "ωB97M-V on a cluster": -1.97}], "agreement": {"margin": 0.03, "all methods but RPBE and ωB97M-V on a cluster": {"on_each_member's_sign": {"agree": 2, "disagree": 0}, "on_each_pair's_order": {"agree": 1, "disagree": 0}}, "all methods": {"on_each_member's_sign": {"agree": 2, "disagree": 0}, "on_each_pair's_order": {"agree": 1, "disagree": 0}}, "HSE06-D3(BJ) against r²SCAN+rVV10": {"on_each_member's_sign": {"agree": 2, "disagree": 0}, "on_each_pair's_order": {"agree": 1, "disagree": 0}, "mean_difference": -0.23, "mean_absolute_difference_as_percent_of_the_mean_size": 12.1, "mean_absolute_difference_in_changes_between_members_as_percent_of_their_mean_size": 11.8}, "rev-vdW-DF2 against r²SCAN+rVV10": {"on_each_member's_sign": {"agree": 2, "disagree": 0}, "on_each_pair's_order": {"agree": 1, "disagree": 0}, "mean_difference": 0.405, "mean_absolute_difference_as_percent_of_the_mean_size": 21.4, "mean_absolute_difference_in_changes_between_members_as_percent_of_their_mean_size": 5.9}, "RPBE against r²SCAN+rVV10": {"on_each_member's_sign": {"agree": 2, "disagree": 0}, "on_each_pair's_order": {"agree": 1, "disagree": 0}, "mean_difference": 1.17, "mean_absolute_difference_as_percent_of_the_mean_size": 61.7, "mean_absolute_difference_in_changes_between_members_as_percent_of_their_mean_size": 58.8}, "ωB97M-V on a cluster against r²SCAN+rVV10": {"on_each_member's_sign": {"agree": 2, "disagree": 0}, "on_each_pair's_order": {"agree": 1, "disagree": 0}, "mean_difference": -0.165, "mean_absolute_difference_as_percent_of_the_mean_size": 8.7, "mean_absolute_difference_in_changes_between_members_as_percent_of_their_mean_size": 5.9}}}]}